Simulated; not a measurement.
{"conductor": "RuAl (CsCl type)", "boundary": "Σ3 (111)[1-10] symmetric tilt boundary", "disorientation_deg": 60.0, "guest": "Cu in place of Al", "series": ["The resistance that guests add to the Σ3 (111)[1-10] symmetric tilt boundary of RuAl (CsCl type)", "The resistance that Cu adds to conductors' grain boundaries"], "method": "Landauer transmission at zero bias between two semi-infinite perfect crystals, from plane-wave PAW DFT in our DFT code, in r²SCAN, PBEsol and LAK (the meta-GGA of Lebeda, Aschebrock and Kümmel), all on one structure. The junction's potential comes from a slab of 55 atoms, with about 15 Å or more of each crystal, k-points that span 38 Å or more, a Gaussian smearing of 0.1 eV and no search for lower electronic states. Each crystal's potential comes from a bulk run of its own. The plane waves fade out smoothly around 450 eV in r²SCAN, 360 eV in PBEsol and 570 eV in LAK. The conductance per area, G, is averaged over the electrons' energies at 300 K, with the atoms at rest, and is summed over 1,951 inequivalent k-points in r²SCAN, which the program refined. With G₁ and G₂ the perfect crystals' ballistic conductances, the specific resistance is 1/G − (1/G₁ + 1/G₂)/2, a formula that takes the arriving electrons' directions to be randomised. 1 fΩ m² is 10⁻¹⁵ Ω m². Those sizes and methods are of the cell with 6.49 guests per nm². The clean boundary has the same cutoffs, in its own repeat.", "structure_found_by": "The clean boundary is flat, ordered and at 0 K. 1,140 trials on interatomic potentials, ranked by the learned potential PET-MAD, proposed its forms, at the crystal's own composition. r²SCAN relaxed the best in a periodic bicrystal, whose boundaries are about 12 Å apart, and this is the lowest that ended soundly, or the simplest that ties with it. It was then set between two perfect crystals at r²SCAN's lattice, which were held at the offset of that bicrystal's grains, and r²SCAN relaxed the 19 Å between them again, in a slab with about 7 Å or more of each. At 1.62 guests per nm², a learned potential proposed the guest's sites, r²SCAN relaxed 2 of them, and the lowest sound one was taken. Each denser cell starts from that site in a smaller repeat, with no new search, so it needn't be the lowest form at its coverage, and whether it would form wasn't calculated. Every cell was relaxed as a bicrystal with guests at one of its two boundaries, whose grains could part and slide, and then between perfect crystals as the clean one was. The guests are an ordered array, and not a random one. The dilute guest had no moment over 0.1 μB, so no cell has spin.", "tests": "On 15 ordered grain boundaries in 11 conductors, 25 Å of each crystal in the slab changed the resistance by at most 0.5%. Relaxing a region about 10 Å thicker around each of those boundaries changed its resistance by at most 2%. As a second code, SIESTA with TBtrans repeated 200 of our smaller ordered boundaries in PBEsol, on the same structures and by the same formula. Of those, 95 had a guest, and 183 were drawn at random. It gave no result on 2 more. Our DFT code's whole resistance differed from SIESTA's by a median 1.3%, and by at most 20%. In seven null tests, in which the guest was the host's own atom in a shaken supercell, the resistance came within 1.5% of the clean boundary's, and our margin for a real change is twice that. Without the refined run, what the guests add in the main method moved by a median 0.2% of the clean boundary's resistance, and by at most 3%, in 51 cells of 19 cases. A null test at copper's coherent twin was then 3.6% off, so without that run the margin is 7% at a boundary that reflects under a tenth.", "lab_check": "We found no usable measurement of what a known amount of an impurity adds to a boundary's resistance. On elemental metals' clean boundaries this method missed its lab check, as in earlier studies, since real polycrystals resisted up to several times as much.", "the_dilute_site": {"about": "In r²SCAN, PBEsol and RPBE, on r²SCAN's structures, scaled to each method's lattice, at a fixed length and at 0 K. A negative energy favours the boundary over the guest's lowest such site in the bulk. In 20 tests, twice the area moved such an energy by about 0.04 eV on average (3 to 6% of the mean size), and by 0.2 eV at most. The lab check above isn't of these energies.", "sort": "in place of Al", "distance_from_the_boundary's_plane_A": 0.0, "segregation_energy_eV": {"r²SCAN": -0.65, "PBEsol": -0.53, "RPBE": -0.6}}, "by_coverage": [{"guests_per_nm2": 1.62, "guests'_spacing_along_their_rows_and_between_those_A": [8.4, 7.3], "doubts": ["Some of these results are doubtful; see the notes after them."], "results": {"r²SCAN": {"specific_resistance_fOhm_m2": 1.39, "conductance_per_fOhm_m2": 0.4747, "perfect_crystal's_ballistic_conductance_per_fOhm_m2": 1.39, "percent_of_channels_reflected": 65.8, "program's_estimate_of_the_k_sum's_error_in_the_conductance_percent": 0.7}, "PBEsol": {"specific_resistance_fOhm_m2": 1.36, "conductance_per_fOhm_m2": 0.4807, "perfect_crystal's_ballistic_conductance_per_fOhm_m2": 1.39, "percent_of_channels_reflected": 65.3, "program's_estimate_of_the_k_sum's_error_in_the_conductance_percent": 0.8}, "LAK": {"specific_resistance_fOhm_m2": 1.42, "conductance_per_fOhm_m2": 0.4676, "perfect_crystal's_ballistic_conductance_per_fOhm_m2": 1.38, "percent_of_channels_reflected": 66.2, "program's_estimate_of_the_k_sum's_error_in_the_conductance_percent": 0.8}}, "clean_boundary's_specific_resistance_fOhm_m2": {"r²SCAN": 1.5, "PBEsol": 1.5, "LAK": 1.53}, "added_resistance_fOhm_m2": {"r²SCAN": -0.12, "PBEsol": -0.14, "LAK": -0.11}, "added_as_percent_of_the_clean": {"r²SCAN": -8, "PBEsol": -9, "LAK": -7}, "agreement": "All 3 methods with a value have it lower the resistance, by 7% to 9%.", "in_r²SCAN": {"guest's_neighbours_within_1.25_times_its_shortest_bonds_A": {"Ru": [2.63, 2.63, 2.67, 2.67, 2.67, 2.67, 2.67, 2.67], "Al": [3.12, 3.12, 3.12, 3.12, 3.12, 3.12]}, "widening_over_the_clean_boundary_A": -0.01, "grains'_slide_from_the_start_A": 0.0, "largest_change_in_a_distance_under_3.5_A_from_the_start_A": 0.01, "guest's_Bader_charge_e": 0.08}, "notes_on_the_results": {"doubts": ["In r²SCAN and PBEsol and LAK this cell or the clean one lacks the second, refined self-consistent run, so their difference is less sure."]}}, {"guests_per_nm2": 3.24, "guests'_spacing_along_their_rows_and_between_those_A": [4.2, 7.3], "doubts": ["Some of these results are doubtful; see the notes after them."], "results": {"r²SCAN": {"specific_resistance_fOhm_m2": 1.28, "conductance_per_fOhm_m2": 0.4999, "perfect_crystal's_ballistic_conductance_per_fOhm_m2": 1.39, "percent_of_channels_reflected": 64.0, "program's_estimate_of_the_k_sum's_error_in_the_conductance_percent": 0.7}, "PBEsol": {"specific_resistance_fOhm_m2": 1.25, "conductance_per_fOhm_m2": 0.5078, "perfect_crystal's_ballistic_conductance_per_fOhm_m2": 1.39, "percent_of_channels_reflected": 63.4, "program's_estimate_of_the_k_sum's_error_in_the_conductance_percent": 0.7}, "LAK": {"specific_resistance_fOhm_m2": 1.3, "conductance_per_fOhm_m2": 0.4942, "perfect_crystal's_ballistic_conductance_per_fOhm_m2": 1.39, "percent_of_channels_reflected": 64.4, "program's_estimate_of_the_k_sum's_error_in_the_conductance_percent": 0.7}}, "clean_boundary's_specific_resistance_fOhm_m2": {"r²SCAN": 1.5, "PBEsol": 1.5, "LAK": 1.53}, "added_resistance_fOhm_m2": {"r²SCAN": -0.22, "PBEsol": -0.25, "LAK": -0.23}, "added_as_percent_of_the_clean": {"r²SCAN": -15, "PBEsol": -17, "LAK": -15}, "agreement": "All 3 methods with a value have it lower the resistance, by 15% to 17%.", "in_r²SCAN": {"guest's_neighbours_within_1.25_times_its_shortest_bonds_A": {"Ru": [2.64, 2.64, 2.68, 2.68, 2.68, 2.68, 2.68, 2.68], "Al": [3.08, 3.08, 3.11, 3.11, 3.11, 3.11]}, "widening_over_the_clean_boundary_A": -0.02, "grains'_slide_from_the_start_A": 0.01, "largest_change_in_a_distance_under_3.5_A_from_the_start_A": 0.05, "guest's_Bader_charge_e": 0.09}, "notes_on_the_results": {"doubts": ["In r²SCAN and PBEsol and LAK this cell or the clean one lacks the second, refined self-consistent run, so their difference is less sure."]}}, {"guests_per_nm2": 6.49, "guests'_spacing_along_their_rows_and_between_those_A": [4.2, 3.7], "doubts": ["Some of these results are doubtful; see the notes after them."], "results": {"r²SCAN": {"specific_resistance_fOhm_m2": 1.05, "conductance_per_fOhm_m2": 0.5649, "perfect_crystal's_ballistic_conductance_per_fOhm_m2": 1.39, "percent_of_channels_reflected": 59.3, "program's_estimate_of_the_k_sum's_error_in_the_conductance_percent": 0.7}, "PBEsol": {"specific_resistance_fOhm_m2": 1.01, "conductance_per_fOhm_m2": 0.5769, "perfect_crystal's_ballistic_conductance_per_fOhm_m2": 1.39, "percent_of_channels_reflected": 58.4, "program's_estimate_of_the_k_sum's_error_in_the_conductance_percent": 0.6}, "LAK": {"specific_resistance_fOhm_m2": 1.06, "conductance_per_fOhm_m2": 0.5602, "perfect_crystal's_ballistic_conductance_per_fOhm_m2": 1.39, "percent_of_channels_reflected": 59.6, "program's_estimate_of_the_k_sum's_error_in_the_conductance_percent": 0.7}}, "clean_boundary's_specific_resistance_fOhm_m2": {"r²SCAN": 1.5, "PBEsol": 1.5, "LAK": 1.53}, "added_resistance_fOhm_m2": {"r²SCAN": -0.45, "PBEsol": -0.49, "LAK": -0.46}, "added_as_percent_of_the_clean": {"r²SCAN": -30, "PBEsol": -32, "LAK": -30}, "agreement": "All 3 methods with a value have it lower the resistance, by 30% to 32%.", "in_r²SCAN": {"guest's_neighbours_within_1.25_times_its_shortest_bonds_A": {"Ru": [2.64, 2.64, 2.69, 2.69, 2.69, 2.69, 2.69, 2.69], "Al": [3.08, 3.08, 3.08, 3.08, 3.08, 3.08]}, "widening_over_the_clean_boundary_A": -0.03, "grains'_slide_from_the_start_A": 0.01, "largest_change_in_a_distance_under_3.5_A_from_the_start_A": 0.06, "guest's_Bader_charge_e": 0.09}, "notes_on_the_results": {"doubts": ["In r²SCAN and PBEsol and LAK this cell or the clean one lacks the second, refined self-consistent run, so their difference is less sure."]}}], "the_boundary": {"about": "In r²SCAN, for the clean boundary in the periodic bicrystal. A bond joins unlike atoms within 3.23 Å. An atom is disturbed if its neighbours lie, as a root mean square, over a tenth of the shortest bond from their places in either grain.", "lattice_constants_A": [2.983, 2.983, 2.983], "energy_J_m2": 1.557, "excess_volume_A3_per_A2": 0.43, "repeat's_area_A2": 15.4, "the_boundary's_plane_is": "a mirror", "disturbed_atoms_per_nm2": 32.4, "net_bonds_missing_per_nm2": 13.0, "shortest_distances_A": {"bicrystal": {"Al–Al": 2.92, "Al–Ru": 2.49, "Ru–Ru": 2.32}, "bulk": {"Al–Al": 2.98, "Al–Ru": 2.58, "Ru–Ru": 2.98}}}, "structure_at_6.49_guests_per_nm2": {"guest's_place_among_the_atoms_between_counted_from_0": 10, "repeat_in_the_plane_A": [[4.2186, 0.0, 0.0], [2.1093, 3.6535, 0.0]], "lower_crystal": {"fills_the_heights_below_A": 3.225, "vectors_A": [[-2.1093, 3.6535, 0.0], [-4.2186, 0.0, 0.0], [-2.1093, 1.2178, 1.7223]], "atoms_A": [["Ru", 2.109, 0.002, 6.239], ["Al", 2.109, 0.002, 8.822]]}, "atoms_between_A": [["Al", 2.109, 0.002, 3.641], ["Ru", 2.109, 2.438, 4.522], ["Al", 4.218, 1.22, 5.394], ["Ru", 2.109, 0.002, 6.214], ["Al", 2.109, 2.437, 7.138], ["Ru", 4.219, 1.219, 7.982], ["Al", 2.109, 0.002, 8.721], ["Ru", 2.11, 2.437, 9.829], ["Al", 4.219, 1.22, 10.578], ["Ru", 2.11, 0.002, 11.319], ["Cu", 2.109, 2.438, 12.466], ["Ru", 2.108, 0.003, 13.612], ["Al", 4.218, 1.221, 14.354], ["Ru", 2.109, 2.439, 15.103], ["Al", 2.109, 0.003, 16.211], ["Ru", 4.218, 1.221, 16.949], ["Al", 2.109, 2.438, 17.793], ["Ru", 2.109, 0.003, 18.718], ["Al", 4.219, 1.22, 19.537], ["Ru", 2.11, 2.438, 20.41], ["Al", 2.11, 0.002, 21.29]], "upper_crystal": {"fills_the_heights_above_A": 21.706, "vectors_A": [[2.1093, -3.6535, 0.0], [4.2186, 0.0, 0.0], [2.1093, -1.2178, 1.7223]], "atoms_A": [["Ru", 2.11, 0.002, 18.692], ["Al", 2.11, 0.002, 21.276]]}}, "run_times": ["r²SCAN relaxation between two leads, in our DFT code, 2 runs (37 atoms): 12 to 73 s each on 16 vCPUs (AMD EPYC).", "r²SCAN relaxation of a bicrystal and its third vector, in our DFT code, 2 runs (112 atoms): 30 to 44 s each on 32 vCPUs (AMD EPYC, Intel Xeon).", "r²SCAN relaxation between two leads, in our DFT code, 2 runs (74 to 148 atoms): 41 to 373 s each on 32 vCPUs (AMD EPYC, Intel Xeon).", "r²SCAN transmission in our DFT code, 2 runs (110 to 220 atoms): 1,125 to 2,434 s each on 32 vCPUs (AMD EPYC).", "PBEsol transmission in our DFT code, 2 runs (110 to 220 atoms): 799 to 4,345 s each on 32 vCPUs (AMD EPYC, AMD EPYC 9755).", "LAK transmission in our DFT code, 2 runs (110 to 220 atoms): 1,226 to 3,777 s each on 32 vCPUs (AMD EPYC).", "r²SCAN transmission in our DFT code, 2 runs (55 atoms): 186 to 1,271 s each on 16 vCPUs (Intel Xeon).", "PBEsol transmission in our DFT code, 2 runs (55 atoms): 139 to 1,184 s each on 16 vCPUs (Intel Xeon 6975P-C).", "LAK transmission in our DFT code, 2 runs (55 atoms): 338 to 1,533 s each on 16 vCPUs (Intel Xeon, Intel Xeon 6975P-C).", "r²SCAN relaxation of a bicrystal and its third vector, in our DFT code, 4 runs (28 to 56 atoms): 13 to 78 s each on 16 vCPUs (AMD EPYC, Intel Xeon, Intel Xeon 6975P-C)."]}